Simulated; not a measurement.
{"formula": "NaGaUCl6", "space_group": "P-31c", "property": "orbital make-up of the electronic states", "method": {"name": "r²SCAN+U (U = 1 eV on uranium), with Löwdin's projections of the states", "program": "dft", "known_error": "We haven't tested it with a U on an f shell, and without a U another choice of orbitals often changes a share by 10 to 60% of itself, and typically moves a centre by 0.1 eV, or by 0.3 for an early metal's d and 0.7 for a metal's p."}, "notes": ["The DFT code projects the states on free atoms' orbitals, made orthogonal by Löwdin's method, and our own script averages over energy, so counts and shares are approximate.", "A shell's centre is the mean energy of the middle 80% of its filled states, over all its element's atoms, and its marks are the means around their 10% and 90% points. Its count includes its share of the bonds, so a formally empty shell has one too.", "Energies are from the valence-band top, and states are counted down to −12 eV, or −17 for Ga 4s, Ga 4p, U 6d and Cl 3p. A shell may have gaps between its marks, so its centre is a mean and needn't be a level. Weight in a distant band can pull a mark far out, and the centre too.", "The U lowers the filled states of the shell that it acts on and raises the empty ones, so these figures depend on its size.", "In reality the 5f states of U are much changed by spin–orbit coupling and by correlation, which are left out, so their figures are only a rough guide.", "The shares of the highest filled and the lowest empty state are means over any states that are degenerate with them. Those within 0.3 eV can differ, since a flatter band nearby can outweigh that state.", "The rest of the states lies in shells that aren't named, such as most elements' outer s, or in no orbital, as between the atoms. Most metals' empty p shells aren't projected on, so their neighbours' counts and shares take in part of that weight.", "The d shell of U is wide enough to take in part of the neighbours' states, so its weight in the filled states can be too high.", "The remaining notes are on the crystal's structure and ground state.", "The ground state's moments on uranium are the spins alone, without the orbital moments that spin–orbit coupling brings. The real moments on uranium, and their order, may be quite different, or they may vanish.", "In our tests on UO₂, CeO₂ and CeF₃, the gap in r²SCAN+U was about 1 to 3 eV too narrow (against the measured gaps in Chen and Kaltsoyannis, J. Phys. Chem. C 126, 11426, 2022; Lukens et al., Chemical Science, 2023; and Itoh et al., Journal of Luminescence, 2009).", "With spin–orbit coupling a gap in r²SCAN+U is usually too narrow, so it needn't be nearer the real one than the gap without.", "r²SCAN+U can choose the wrong magnetic order, or give one to a crystal that really has none."], "caution": "The crystal's structure or ground state is in some doubt; see the notes after the results.", "values": {"filled_shells": {"Ga 4s": {"electrons_per_atom": 2.0, "centre_eV": -2.81, "lower_mark_eV": -4.8, "upper_mark_eV": -0.7}, "Ga 4p": {"electrons_per_atom": 0.7, "centre_eV": null, "lower_mark_eV": null, "upper_mark_eV": -2.4}, "U 6d": {"electrons_per_atom": 2.1, "centre_eV": null, "lower_mark_eV": null, "upper_mark_eV": -2.6}, "U 5f": {"electrons_per_atom": 2.7, "centre_eV": -0.98, "lower_mark_eV": -2.6, "upper_mark_eV": -0.2}, "Cl 3p": {"electrons_per_atom": 5.4, "centre_eV": -2.65, "lower_mark_eV": -3.8, "upper_mark_eV": -1.8}}, "shares_within_0.3_eV_of_the_valence_band_top_percent": {"U 5f": 73, "Cl 3p": 19, "Ga 4s": 6, "the rest": 1}, "shares_within_0.3_eV_of_the_conduction_band_bottom_percent": {"U 5f": 86, "Cl 3p": 11, "Ga 4p": 1, "the rest": 2}, "shares_of_the_highest_filled_state_percent": {"U 5f": 43, "Cl 3p": 35, "Ga 4s": 21, "the rest": 1}, "shares_of_the_lowest_empty_state_percent": {"U 5f": 86, "Cl 3p": 9, "Ga 4p": 2, "the rest": 2}, "other_spins_edge_below_the_valence_band_top_eV": 0.39, "other_spins_edge_above_the_conduction_band_bottom_eV": 0.93, "top_and_bottom_have_opposite_spins": false}, "structure": {"cell": {"a": 7.027, "c": 12.74}, "sites": [["Na", "2c", "1/3", "2/3", 0.25], ["Ga", "2b", 0, 0, 0], ["U", "2d", "2/3", "1/3", 0.25], ["Cl", "12i", 0.0177, 0.3671, 0.6311]], "relaxed_in": "r²SCAN+U (U = 1 eV on uranium)", "starting_structure": "a calculated one from the Alexandria database"}, "ground_state": {"method": "r²SCAN+U", "program": "dft", "energy_above_hull_meV_per_atom": 121, "magnetic_order": "ferromagnetic", "kind_of_order_is_decided_in_this_method": false}, "notes_on_the_results": {"notes": ["Part of Ga 4p lies far down, among the s bands, which pull its lower mark down to −14.7 eV, and can pull its centre too, which comes out at −5.05 eV, so neither is given as a value.", "Part of U 6d lies far down, among the s bands, which pull its lower mark down to −14.9 eV, and can pull its centre too, which comes out at −5.44 eV, so neither is given as a value.", "The remaining notes are on the crystal's structure and ground state.", "The magnetic order is undecided, since the lowest states are too close to rank with confidence. The spins lie 7.0 Å or more apart and hardly couple, so they would be paramagnetic at all but the lowest temperatures.", "The gap depends on the order: in r²SCAN+U and on the same k-points, another state, with opposed spins and no net moment, has a gap that is 0.11 eV wider.", "The electrons with a U may settle in several states, and this is the lowest that a search found in this cell."]}, "run_times": {"this_property": ["r²SCAN+U single point with density of states (18 atoms, 48 k-points, 405-point k-mesh for the density of states, spin-polarised): 52 s on 16 vCPUs (Intel Xeon)."]}}